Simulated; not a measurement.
{"formula": "BaAu2GeSe3S", "space_group": "P1", "property": "Bader charges", "method": {"name": "r²SCAN+rVV10, with Bader's analysis of the density", "program": "our DFT code", "known_error": "In our tests on over 100 crystals, our DFT code's and VASP's mean charges of an element differed by 0.01 e in the median, and by about 0.3 e at most, in perchlorates, where our DFT code's match a calculation with all the electrons."}, "notes": ["Sites are numbered by element in the order of the structure's list, and are given only where an element's atoms differ by 0.05 e or more.", "A Bader charge is not an oxidation state: in a salt it's usually smaller, and in an alloy it also counts how the atoms share the space.", "Our own script averages the atoms' charges, and gives any maximum of the density on a bond between two like atoms of a non-metal or metalloid to those atoms.", "The values leave out spin–orbit coupling."], "caution": "The crystal's structure or ground state is in some doubt; see the notes after the results.", "structure": {"cell": {"a": 6.605, "b": 6.539, "c": 6.601, "alpha": 77.55, "beta": 59.74, "gamma": 60.65}, "sites": [["Ba", "1a", 0, 0, 0], ["Au", "1a", 0.4775, 0.3375, 0.6877], ["Au", "1a", 0.5014, 0.6854, 0.3264], ["Ge", "1a", -0.0007, 0.5015, 0.5115], ["Se", "1a", 0.3769, 0.4917, 0.1614], ["Se", "1a", 0.6251, 0.849, 0.5204], ["Se", "1a", 0.9589, 0.1625, 0.5011], ["S", "1a", 0.0226, 0.508, 0.8376]], "relaxed_in": "r²SCAN+rVV10", "starting_structure": "a calculated one from the Open Quantum Materials Database"}, "values": {"mean_charges_e": {"Ba": 1.54, "Au": -0.01, "Ge": 1.1, "Se": -0.61, "S": -0.78}, "charges_of_unlike_sites_e": {"Au1": 0.02, "Au2": -0.04}, "mean_basin_volumes_Å3": {"Ba": 28.5, "Au": 26.9, "Ge": 14.7, "Se": 30.1, "S": 27.2}}, "ground_state": {"method": "r²SCAN+rVV10", "program": "our DFT code", "energy_above_hull_meV_per_atom": 25, "magnetic_order": "none"}, "notes_on_the_results": {"notes": ["The remaining notes are on the crystal's structure and ground state.", "At its size, the gap in r²SCAN+rVV10 is typically 20 to 40% too narrow, by our tests, and can be under half the real one."]}, "run_times": {"this_property": ["Our DFT code, r²SCAN+rVV10 single point with Bader charges (8 atoms, 6×6×6 k-mesh): 28 s on 16 vCPUs (AMD EPYC)."]}}